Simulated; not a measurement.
{"formula": "PbS", "space_group": "Fm-3m", "property": "the band gap in the modified Becke–Johnson potential, a semilocal stand-in for a hybrid", "method": {"name": "the mBJ potential, starting from the crystal as relaxed in r²SCAN+rVV10", "program": "VASP 6.6.1", "run_in": "mBJ", "in_general": "Tran and Blaha's potential (2009) is made for gaps. It is self-consistent on the ground state's structure and magnetic order, without spin–orbit coupling. In our tests against measured gaps, it erred by 0.2 eV without bias for 29 common s–p semiconductors, where r²SCAN was 0.55 too low. mBJ averaged 0.7 too low for wide-gap insulators, 0.4 for empty d shells and 1.3 for copper(I). Open d shells can be far off. VASP gives the potential and its levels, and our own scripts find the band edges.", "caveats": ["The authors of mBJ fitted its two parameters to the measured band gaps of 23 solids, and this crystal may have been among them."]}, "structure": {"cell": {"a": 5.941}, "sites": [["Pb", "4a", 0, 0, 0], ["S", "4b", 0.5, 0.5, 0.5]], "relaxed_in": "r²SCAN+rVV10", "starting_structure": "a measured one from the Crystallography Open Database"}, "values": {"band_gap_in_mBJ_in_eV": 1.04, "excess_of_the_least_direct_gap_over_the_band_gap_in_mBJ_in_eV": 0}, "notes_on_the_results": {"notes": ["Band gap in mBJ, by VASP, on the structure that r²SCAN+rVV10 gave: 1.04 eV, direct, at L.", "The potential's strength c, which follows from the cell's mean of |∇ρ|/ρ, is 1.25. Becke and Johnson's own potential has c = 1.", "Band gap in r²SCAN+rVV10 itself, by our DFT code in the ground state: 0.59 eV, direct, at L."]}, "run_times": {"this_calculation": ["VASP, mBJ ground state and band-edge search (2 atoms, 7×7×7 k-mesh): 68 s on 16 vCPUs (AMD EPYC)."]}}